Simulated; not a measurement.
{"formula": "C13H13CuN3O3", "space_group": "P2_1", "property": "effective masses", "method": {"name": "r²SCAN+rVV10 without spin–orbit coupling or phonons, as the bare bands' conductivity masses, averaged over each edge's carriers at 300 K", "program": "The DFT code and BoltzTraP2 26.3.1"}, "notes": ["A carrier's mass is the harmonic mean over directions.", "The distance to the next band is the least at one k-point, among the states within 0.1 eV of the edge.", "A density-of-states mass is that of one band with both spins which would hold as many carriers.", "The moments are held in their order, which a real crystal may have lost at 300 K. Another order, even of nearly the same energy, can halve or double a heavy mass.", "Values are capped at 50 mₑ. A heavier mass is only rough, and the interpolation's noise can make it far too light.", "Coordinates of k are in the reciprocal axes of the conventional cell.", "The remaining notes are on the crystal's structure and ground state.", "r²SCAN makes azides too stable beside N₂. So an azide can seem stable though the real one would release energy by giving off N₂.", "r²SCAN binds monovalent Cu in oxides too weakly against divalent Cu and the metal, by about 0.1 eV for each Cu atom in our test against measurement. So it makes Cu₂O unstable against CuO and Cu, though the real one is stable.", "Without a U, the gap in r²SCAN+rVV10 of a compound with moments on an open d shell can be several times too narrow.", "r²SCAN+rVV10 can choose the wrong magnetic order, or give one to a crystal that really has none."], "caution": "Some of these results are doubtful; see the notes after them.", "values": {"electron_mass_mₑ": 4.0, "electron_masses_by_direction_mₑ": {"along a": 1.8, "along b": 5.2, "normal to the ab plane": "over 50"}, "electron_density_of_states_mass_mₑ": 2.6, "effective_density_of_conduction_states_at_300_K_per_cm3": 1e+20, "conduction_bottom_at": "Γ", "distance_to_the_next_conduction_band_of_its_spin_eV": 0.16, "distance_to_the_conduction_bottom_of_the_other_spin_eV": 1.27, "hole_mass_mₑ": 3.2, "hole_masses_by_direction_mₑ": {"along a": 1.8, "along b": 2.6, "normal to the ab plane": "over 50"}, "hole_density_of_states_mass_mₑ": 2.4, "effective_density_of_valence_states_at_300_K_per_cm3": 9.5e+19, "valence_top_at": "zone-boundary point k = (0.5, 0, 0)", "distance_to_the_next_valence_band_of_its_spin_eV": 0.11, "distance_to_the_valence_top_of_the_other_spin_eV": 0.04}, "structure": {"cell": {"a": 7.534, "b": 6.148, "c": 14.451, "beta": 104.49}, "sites": [["N", "2a", 0.0579, 0, 0.028], ["N", "2a", 0.1893, 0.9979, 0.0018], ["N", "2a", 0.3245, 0.9958, 0.9719], ["H", "2a", 0.0005, 0.7023, 0.7876], ["H", "2a", 0.0954, 0.6806, 0.6881], ["H", "2a", 0.1113, 0.6723, 0.5169], ["H", "2a", 0.1174, 0.834, 0.3616], ["H", "2a", 0.1534, 0.336, 0.7848], ["H", "2a", 0.1874, 0.3659, 0.6313], ["H", "2a", 0.1617, 0.4944, 0.9322], ["H", "2a", 0.2114, 0.8316, 0.7898], ["H", "2a", 0.2139, 0.8158, 0.2098], ["H", "2a", 0.3416, 0.0379, 0.5912], ["H", "2a", 0.3641, 0.4705, 0.7915], ["H", "2a", 0.4251, 0.0131, 0.4369], ["H", "2a", 0.4303, 0.1761, 0.2808], ["Cu", "2a", 0.494, 0.7397, 0.9974], ["C", "2a", 0.1291, 0.6865, 0.7661], ["C", "2a", 0.1784, 0.5274, 0.4994], ["C", "2a", 0.1857, 0.6905, 0.3438], ["C", "2a", 0.221, 0.3574, 0.5628], ["C", "2a", 0.2322, 0.4844, 0.8093], ["C", "2a", 0.2232, 0.5171, 0.4102], ["C", "2a", 0.2395, 0.6815, 0.2601], ["C", "2a", 0.3088, 0.1699, 0.5401], ["C", "2a", 0.314, 0.3278, 0.3873], ["C", "2a", 0.3289, 0.494, 0.2372], ["C", "2a", 0.3552, 0.1557, 0.4542], ["C", "2a", 0.3628, 0.3198, 0.2991], ["C", "2a", 0.3889, 0.4889, 0.1464], ["O", "2a", 0.2754, 0.4904, 0.9118], ["O", "2a", 0.4023, 0.6709, 0.1081], ["O", "2a", 0.4211, 0.3044, 0.1157]], "relaxed_in": "r²SCAN+rVV10", "starting_structure": "a measured one from the Crystallography Open Database"}, "ground_state": {"method": "r²SCAN+rVV10", "program": "dft", "energy_above_hull_meV_per_atom": 249, "magnetic_order": "ferromagnetic", "kind_of_order_is_decided_in_this_method": false}, "notes_on_the_results": {"notes": ["Electrons, whose edge lies at Γ: 1.81 mₑ along a, 5.19 along b and over 18000 normal to the ab plane, with a harmonic mean of 4.03. Their density-of-states mass, that of one band with both spins which would hold as many carriers as all their valleys do, is 2.59 mₑ. At the edge's own wavevector, the next band of its spin lies 0.32 eV higher. Among the states within 0.1 eV of the edge, that vertical distance falls to about 0.16 eV. The other spin's edge lies about 1.27 eV higher.", "Holes, whose edge lies at the zone-boundary point k = (0.5, 0, 0): 1.79 mₑ along a, 2.57 along b and 5500 normal to the ab plane, with a harmonic mean of 3.16. Their density-of-states mass, that of one band with both spins which would hold as many carriers as all their valleys do, is 2.42 mₑ. At the edge's own wavevector, the next band of its spin lies 0.22 eV lower. Among the states within 0.1 eV of the edge, that vertical distance falls to about 0.11 eV. The other spin's edge lies about 0.04 eV lower.", "HSE06 puts the valence top at Γ, so the holes' masses may differ from these.", "The gap of these bands, 1.24 eV, is well under HSE06's, 3.02, but HSE06 can overstate the gaps of such compounds, so either may be the nearer.", "The remaining notes are on the crystal's structure and ground state.", "Its volume ends 7% smaller than in the measured structure from which it began. The calculation leaves out thermal and zero-point expansion.", "The magnetic order is undecided, since the lowest states are too close to rank with confidence.", "The gap depends on the order: in r²SCAN+rVV10 and on the same k-points, another state, with opposed spins and no net moment, has a gap that is 0.13 eV wider."], "on_the_method": {"known_error": "We have no test on magnets or on bands as narrow as its electrons' and holes', whose masses depend strongly on the functional, and whose real carriers often hop as small polarons."}}, "run_times": {"this_property": ["r²SCAN+rVV10 single point with band energies, 6 runs (66 atoms, 64 k-points, spin-polarised): from 67 s (bands at 1 k-point) to 5.1 min (bands at 320 k-points) on 16 vCPUs (AMD EPYC), summing to 19 min.", "BoltzTraP2, band interpolation and Boltzmann transport (66 atoms, 6 bands, 354 irreducible k-points): 4 s on 4 vCPUs (AMD EPYC).", "Together these used 5.2 vCPU-hours."]}}